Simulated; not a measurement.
{"formula": "NaCa4(BO3)3", "space_group": "Ama2", "property": "dielectric response", "method": {"name": "r²SCAN perturbation theory, at 0 K", "program": "dft", "known_error": "In our tests against measurements, in r²SCAN, electronic permittivities of main-group and closed-shell compounds were typically 4% too high (65 crystals), and static ones under 20 were 4% off (85, mostly measured at room temperature)."}, "notes": ["The indices and the reflectance, at normal incidence, hold well below the gap and above the vibrations, and the polarisability is by Clausius and Mossotti's relation. A single permittivity is a mean over directions, and the single index and the reflectance follow from the mean electronic permittivity. The principal indices are listed lowest first, and the birefringence is their spread.", "Tensors have x along a and y in the plane of a and b, and a Born tensor is that of the atom at its site's listed position, with a row for each direction of the field. An element's sites are numbered in the structure's order.", "The listed frequencies are harmonic, at Γ and transverse, with each degenerate set given once. Stability away from Γ wasn't calculated.", "The static permittivity is for a cell that keeps its shape, so it leaves out any part from a piezoelectric strain.", "The remaining notes are on the crystal's structure and ground state.", "The gap in r²SCAN is typically 20 to 30% too narrow, by our tests."], "structure": {"cell": {"a": 10.655, "b": 11.205, "c": 6.469}, "sites": [["Na", "4b", 0.25, 0.0727, 0.0051], ["Ca", "4a", 0, 0, 0.4318], ["Ca", "4b", 0.25, 0.3497, 0.205], ["Ca", "8c", 0.0282, 0.2861, 0.5719], ["B", "4a", 0, 0, 0.8558], ["B", "4b", 0.25, 0.1217, 0.4189], ["B", "4b", 0.25, 0.3286, 0.7792], ["O", "4a", 0, 0, 0.0672], ["O", "4b", 0.25, 0.0458, 0.5828], ["O", "4b", 0.25, 0.3602, 0.5744], ["O", "8c", 0.0284, 0.3964, 0.2506], ["O", "8c", 0.1389, 0.161, 0.3255], ["O", "8c", 0.1386, 0.3107, 0.885]], "relaxed_in": "r²SCAN", "starting_structure": "a measured one from the Crystallography Open Database"}, "values": {"static_permittivity": 15.1, "electronic_permittivity": 2.96, "ionic_permittivity": 12.1, "refractive_index": 1.72, "principal_refractive_indices": [1.706, 1.708, 1.749], "birefringence": 0.043, "reflectance_below_the_gap": 0.07, "electronic_polarisability_Å3_per_formula_unit": 18.2, "static_permittivity_tensor": [[24.9, 0, 0], [0, 10.8, 0], [0, 0, 9.58]], "electronic_permittivity_tensor": [[2.92, 0, 0], [0, 2.91, 0], [0, 0, 3.06]], "born_charges_e": [{"site": "Na", "mean": 1.16, "tensor": [[1.16, 0, 0], [0, 1.15, 0.01], [0, 0, 1.17]]}, {"site": "Ca1", "mean": 2.42, "tensor": [[2.37, 0.07, 0], [0.15, 2.31, 0], [0, 0, 2.59]]}, {"site": "Ca2", "mean": 2.41, "tensor": [[2.29, 0, 0], [0, 2.32, -0.29], [0, -0.33, 2.62]]}, {"site": "Ca3", "mean": 2.42, "tensor": [[2.39, 0.1, -0.01], [0.09, 2.47, -0.02], [0.02, -0.03, 2.4]]}, {"site": "B1", "mean": 1.94, "tensor": [[0.6, -0.68, 0], [-0.59, 2.51, 0], [0, 0, 2.72]]}, {"site": "B2", "mean": 1.96, "tensor": [[2.61, 0, 0], [0, 1.55, -1.15], [0, -0.98, 1.74]]}, {"site": "B3", "mean": 1.96, "tensor": [[2.65, 0, 0], [0, 0.63, -0.3], [0, -0.47, 2.61]]}, {"site": "O1", "mean": -1.82, "tensor": [[-1.06, 0.16, 0], [0.14, -1.77, 0], [0, 0, -2.63]]}, {"site": "O2", "mean": -1.81, "tensor": [[-1.53, 0, 0], [0, -2.03, 0.77], [0, 0.73, -1.85]]}, {"site": "O3", "mean": -1.81, "tensor": [[-1.66, 0, 0], [0, -1.21, 0.19], [0, 0.26, -2.56]]}, {"site": "O4", "mean": -1.88, "tensor": [[-1.35, 0.32, 0.1], [0.28, -2.29, -0.3], [0.09, -0.3, -2.01]]}, {"site": "O5", "mean": -1.88, "tensor": [[-2.36, 0.22, -0.35], [0.18, -1.66, 0.32], [-0.35, 0.25, -1.61]]}, {"site": "O6", "mean": -1.88, "tensor": [[-2.39, -0.19, 0.33], [-0.16, -1.24, 0.03], [0.33, 0.1, -2.0]]}], "infrared_active_frequencies_cm-1": [47, 47, 69, 93, 94, 100, 115, 120, 140, 144, 146, 156, 160, 164, 170, 188, 196, 201, 201, 210, 214, 222, 226, 229, 242, 243, 244, 249, 251, 261, 263, 268, 272, 277, 284, 290, 302, 305, 311, 313, 317, 317, 323, 331, 339, 339, 348, 352, 353, 569, 599, 603, 606, 626, 628, 635, 636, 643, 725, 725, 746, 754, 761, 761, 908, 911, 929, 934, 945, 1162, 1235, 1263, 1263, 1270, 1281, 1283, 1302, 1316], "permittivity_that_each_adds": [0.13, 0.19, 5.35, 0.01, 0.21, 0.16, 0.0, 0.21, 0.02, 0.22, 0.09, 0.56, 0.04, 0.04, 0.19, 0.0, 0.23, 0.05, 0.21, 0.0, 0.04, 0.49, 0.07, 0.11, 0.11, 0.0, 0.0, 0.01, 0.0, 0.25, 0.23, 0.0, 0.71, 0.2, 0.06, 0.12, 0.08, 0.0, 0.14, 0.01, 0.03, 0.04, 0.8, 0.04, 0.0, 0.0, 0.03, 0.01, 0.12, 0.0, 0.0, 0.01, 0.0, 0.0, 0.0, 0.01, 0.01, 0.0, 0.01, 0.04, 0.02, 0.0, 0.0, 0.0, 0.0, 0.0, 0.0, 0.0, 0.0, 0.07, 0.07, 0.0, 0.03, 0.16, 0.04, 0.01, 0.02, 0.0], "other_optical_frequencies_cm-1": [100, 115, 150, 166, 198, 210, 223, 237, 254, 269, 305, 312, 329, 371, 567, 603, 628, 943, 1170, 1290, 1306], "highest_polar_longitudinal_frequency_cm-1": 1378}, "ground_state": {"method": "r²SCAN", "program": "dft", "energy_above_hull_meV_per_atom": 3, "magnetic_order": "none"}, "notes_on_the_results": {"notes": ["Of the 12.1 that the ions add to the mean permittivity, 5.35 comes from the vibration at 69 cm⁻¹ (kinetic energy 42% O, 39% Ca and 17% Na). The lowest vibration that adds 0.1 or more is at 47 cm⁻¹ (48% O, 30% Ca and 21% Na), and adds 0.13. The polar vibrations' mean frequency, weighted by what each adds and taken over inverse squares, is 92 cm⁻¹.", "The lowest optical vibration's kinetic energy is 48% O, 30% Ca and 21% Na, and the highest one's 74% B and 26% O."]}, "run_times": {"this_property": ["r²SCAN DFPT Γ-point phonons, permittivity and Born charges with their ground state (34 atoms, 24 k-points, further k-points of its own for the field's response): 70 s on 16 vCPUs (AMD EPYC)."]}}